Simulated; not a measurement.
{"formula": "SrMg2MnSe4", "space_group": "Cmcm", "property": "band gap and magnetic moments under pressure", "method": {"name": "r²SCAN, from cells of slightly less and more volume with the shape and atoms relaxed, at 0 K", "program": "dft", "known_error": "In our tests of r²SCAN on nine mostly stiff crystals without moments, the gap's dE/d ln V was on average 1.0 eV from the measured one and its dE/dP 7 meV per GPa, though a soft crystal's error per GPa can be many times that, and those tests say nothing of a magnet's slopes."}, "notes": ["The remaining notes are on the crystal's structure and ground state.", "r²SCAN can choose the wrong magnetic order, or give one to a crystal that really has none."], "caution": "Some of these results are doubtful; see the notes after them.", "values": {"gap_slope_with_pressure_meV_per_GPa": -38.7, "gap_slope_with_log_volume_eV": 1.95, "least_direct_gap_slope_with_log_volume_eV": null, "log_moment_slope_with_log_volume": 0.1, "hydrostatic_bulk_modulus_GPa": 50.2}, "structure": {"cell": {"a": 4.023, "b": 13.53, "c": 13.909}, "sites": [["Sr", "4c", 0, 0.1265, 0.25], ["Mg", "8f", 0, 0.3747, 0.0497], ["Mn", "4c", 0, 0.8504, 0.25], ["Se", "4a", 0, 0, 0], ["Se", "4c", 0, 0.4543, 0.25], ["Se", "8f", 0, 0.2621, 0.611]], "relaxed_in": "r²SCAN", "starting_structure": "a calculated one from the Alexandria database"}, "ground_state": {"method": "r²SCAN", "program": "dft", "energy_above_hull_meV_per_atom": 92, "band_gap_eV": 2.11, "magnetic_order": "antiferromagnetic"}, "notes_on_the_results": {"notes": ["With 2% less and more volume (steps of 0.02 in ln V), and the shape and atoms relaxed, in the same magnetic order, the pressure changes by +1.05 and −0.96 GPa, which is a bulk modulus of 50.2 GPa. Each 1% of volume changes a by 0.22%, b by 0.30% and c by 0.49%.", "The r²SCAN gap changes by −40 meV when squeezed and by +38 meV when stretched, so dE/d ln V is 1.95 eV and dE/dP is −38.7 meV per GPa.", "The least direct gap changes by −60 meV when squeezed and by +38 meV when stretched. Those make no single slope. The squeezed side alone gives a dE/d ln V of 3.01 eV and the stretched side 1.91, and neither counts as a result.", "The integral of the spin density's size, which is 0.60 μB per atom, changes by −0.21% when squeezed and by +0.19% when stretched, so d ln m/d ln V is 0.10.", "In this method a strain lowers the structure's energy, so it is mechanically unstable, and these results are for it with its symmetry kept.", "The remaining notes are on the crystal's structure and ground state.", "Without a U, the gap in r²SCAN of a compound with moments on an open d shell can be several times too narrow."]}, "run_times": {"this_property": ["r²SCAN relaxation in a fixed cell, 7 runs (32 atoms, 48 k-points, spin-polarised): from 36 s (3 steps) to 2.9 min (4 steps) on 16 vCPUs, summing to 11 min.", "r²SCAN single point with band energies, 3 runs (32 atoms, 48 k-points, spin-polarised): from 36 s (bands at 18 k-points) to 4.7 min (bands at 48 k-points) on 16 vCPUs, summing to 5.9 min.", "Together these used 4.4 vCPU-hours."]}}